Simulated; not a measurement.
{"formula": "Sr5Mg4Zn", "space_group": "P4/mmm", "property": "Bader charges", "method": {"name": "r²SCAN, with Bader's analysis of the density", "program": "our DFT code", "known_error": "In our tests on over 100 crystals, our DFT code's and VASP's mean charges of an element differed by 0.01 e in the median, and by about 0.3 e at most, in perchlorates, where our DFT code's match a calculation with all the electrons."}, "notes": ["Sites are numbered by element in the order of the structure's list, and are given only where an element's atoms differ by 0.05 e or more.", "A Bader charge is not an oxidation state: in a salt it's usually smaller, and in an alloy it also counts how the atoms share the space.", "Our own script averages the atoms' charges, and gives any maximum of the density on a bond between two like atoms of a non-metal or metalloid to those atoms.", "Electrons between the atoms, as in an electride, count as an atom's unless the density has a maximum there."], "structure": {"cell": {"a": 4.07, "c": 21.3}, "sites": [["Sr", "1a", 0, 0, 0], ["Sr", "2g", 0, 0, 0.2057], ["Sr", "2g", 0, 0, 0.4125], ["Mg", "2h", 0.5, 0.5, 0.1031], ["Mg", "2h", 0.5, 0.5, 0.3077], ["Zn", "1d", 0.5, 0.5, 0.5]], "relaxed_in": "r²SCAN", "starting_structure": "a calculated one from the Alexandria database"}, "values": {"mean_charges_e": {"Sr": 1.15, "Mg": -1.08, "Zn": -1.42}, "charges_of_unlike_sites_e": {"Sr1": 1.12, "Sr2": 1.12, "Sr3": 1.19, "Mg1": -1.12, "Mg2": -1.05}, "mean_basin_volumes_Å3": {"Sr": 25.0, "Mg": 46.6, "Zn": 41.5}}, "ground_state": {"method": "r²SCAN", "program": "our DFT code", "energy_above_hull_meV_per_atom": 42, "magnetic_order": "none"}, "run_times": {"this_property": ["Our DFT code, r²SCAN single point with Bader charges (10 atoms, 288 k-points): 27 s on 4 vCPUs (AMD EPYC)."]}}